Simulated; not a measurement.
{"formula": "RbZn2F6", "space_group": "P-31m", "property": "electric field gradients and quadrupole couplings", "method": {"name": "r²SCAN", "program": "dft", "known_error": "In our tests on 74 crystals, none a known magnet or with a U, 83 quadrupole couplings lay typically 10% from the measured ones, but small ones can be far off, and in four salts with nearly degenerate d orbitals Fe's Mössbauer splittings were mostly 1.6 to 3 times too large."}, "notes": ["The gradients are for atoms at rest. Vzz is the tensor's principal value of largest size. A coupling is the size of eQVzz/h, for the isotope's tabulated quadrupole moment Q (Stone, IAEA, INDC(NDS)-0833, 2021).", "The gradients are those of the magnetic state, whose order, uneven filling of the orbitals or slight distortion can give a site a gradient or an asymmetry that the structure's symmetry forbids. Where it makes a site's atoms differ, the largest is given. An NQR line leaves out the hyperfine field of that order, which would split it.", "The remaining notes are on the crystal's structure and ground state.", "Without a U, r²SCAN can turn an insulating oxide or halide with moments into a metal.", "r²SCAN can give a metal moments that are too large, or that the real one lacks, and can choose the wrong order."], "caution": "Some of these results are doubtful; see the notes after them.", "structure": {"cell": {"a": 5.289, "c": 6.062}, "sites": [["Rb", "1a", 0, 0, 0], ["Zn", "2d", "1/3", "2/3", 0.5], ["F", "6k", 0.3888, 0, 0.3174]], "relaxed_in": "r²SCAN", "starting_structure": "a calculated one from the Alexandria database"}, "values": {"sites": {"Rb": {"Vzz_1e21_V_per_m2": -4.15, "asymmetry": 0.0, "isotope": "87Rb", "quadrupole_coupling_size_MHz": 13.4, "highest_NQR_line_MHz": 6.71}, "Zn": {"Vzz_1e21_V_per_m2": 0.92, "asymmetry": 0.0, "Vzz_axis": "along c", "isotope": "67Zn", "quadrupole_coupling_size_MHz": 2.71, "highest_NQR_line_MHz": 0.813}, "F": {"Vzz_1e21_V_per_m2": 11.2, "asymmetry": 0.57}}}, "ground_state": {"method": "r²SCAN", "program": "dft", "energy_above_hull_meV_per_atom": 42, "magnetic_order": "ferromagnetic", "kind_of_order_is_decided_in_this_method": false}, "notes_on_the_results": {"notes": ["At Rb and F, a coarser mesh of k-points may change the gradient by up to a quarter, or by 0.04 × 10²¹ V/m² where it is small.", "The remaining notes are on the crystal's structure and ground state.", "The crystal lies 42 meV per atom above another structure of this formula, one built by analogy with a form of RbFe₂F₆, in space group Pnma.", "The magnetic order is undecided, since the lowest states are too close to rank with confidence.", "The Zn ions lie on a symmetry axis and, by a rough count from the net moment, may have their d level partly filled. Uniform strains that split it led to no clearly lower state, but no run started from a Jahn–Teller distortion that alternates from ion to ion. So r²SCAN could have missed a gap that needs such a distortion, or an order of the orbitals or charges."]}, "run_times": {"this_property": ["r²SCAN single point with electric field gradients, 2 runs (9 atoms, spin-polarised): 29 s (1,584 k-points) and 67 s (3,000 k-points) on 16 vCPUs (Intel Xeon)."]}}